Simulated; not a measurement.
{"formula": "Ti5Co4In", "space_group": "P4/mmm", "property": "plasma frequency and Fermi velocity", "method": {"name": "r²SCAN", "program": "The DFT code and BoltzTraP2 26.3.1", "known_error": "In our tests on 28 metals, its plasma frequencies missed the measured ones by 13% in the median and were mostly too high, most of all in the magnets Fe and FeSn, at 1.7 and 2.6 times the measured."}, "notes": ["BoltzTraP2 interpolated the bands from 366 irreducible k-points. The sums over the Fermi surface are at 300 K, without spin–orbit coupling. The plasma frequency is Drude's, unscreened. All electrons are taken to have one mean free path λ, which isn't calculated. Correlations that make electrons heavier are left out.", "These are the figures of the magnetic order that is given, and can change much with that order.", "The remaining notes are on the crystal's structure and ground state.", "r²SCAN puts the magnetic metals Cr, Fe and Co too low in energy beside many of their compounds, so one that has been made can seem unstable, most of all where that element is among its competing phases.", "r²SCAN can give a metal moments that are too large, or that the real one lacks, and can choose the wrong order."], "caution": "The crystal's structure or ground state is in some doubt; see the notes after the results.", "structure": {"cell": {"a": 2.973, "c": 16.426}, "sites": [["Ti", "1a", 0, 0, 0], ["Ti", "2g", 0, 0, 0.1827], ["Ti", "2g", 0, 0, 0.3661], ["Co", "2h", 0.5, 0.5, 0.0912], ["Co", "2h", 0.5, 0.5, 0.2719], ["In", "1d", 0.5, 0.5, 0.5]], "relaxed_in": "r²SCAN", "starting_structure": "a calculated one from the Alexandria database"}, "values": {"plasma_frequency_eV": 3.06, "rms_fermi_velocity_1e5_m_per_s": 3.09, "resistivity_times_mean_free_path_1e-16_ohm_m2": 17.8, "lowest_plasma_frequency_eV": 2.33, "highest_plasma_frequency_eV": 3.37, "resistivity_times_mean_free_path_along_best_axis_1e-16_ohm_m2": 14.4, "resistivity_times_mean_free_path_along_worst_axis_1e-16_ohm_m2": 34.2, "spin_polarisation_of_current_percent": 46}, "ground_state": {"method": "r²SCAN", "program": "dft", "energy_above_hull_meV_per_atom": 28, "magnetic_order": "ferromagnetic", "kind_of_order_is_decided_in_this_method": false}, "notes_on_the_results": {"notes": ["The plasma frequency is 3.37 eV in the ab plane and 2.33 along c, with a root mean square of 3.06.", "The resistivity times λ is 14.4 × 10⁻¹⁶ Ω m² in the ab plane and 34.2 along c, with a harmonic mean of 17.8.", "The mean plasma frequency is 2.62 eV for the majority spin and 1.59 eV for the minority spin, which add in squares. In these sums the two spins have 0.37 and 0.17 states per eV and atom, with root-mean-square velocities of 3.21 and 2.83 × 10⁵ m/s. With one relaxation time, the current's spin polarisation is 46%, in favour of the majority spin.", "The remaining notes are on the crystal's structure and ground state.", "The magnetic order is undecided, since the lowest states are too close to rank with confidence."]}, "run_times": {"this_property": ["r²SCAN single point with band energies, 5 runs (10 atoms, 576 k-points, spin-polarised): from 16 s (bands at 63 k-points) to 32 s (bands at 320 k-points) on 16 vCPUs (AMD EPYC), summing to 2.1 min.", "BoltzTraP2, band interpolation and Boltzmann transport, 3 runs (10 atoms): from 6 s (15 bands, 156 irreducible k-points) to 9 s (17 bands, 366 irreducible k-points) on 4 vCPUs (AMD EPYC), summing to 22 s.", "Together these used 35 vCPU-minutes."]}}